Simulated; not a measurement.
{"material": "monolayer InSe on Zr(0001)", "family": "contacts to monolayer semiconductors", "design": {"channel": "InSe", "contact": "Zr", "face": null}, "system": "monolayer InSe on Zr(0001)", "channel": "InSe", "contact": "Zr", "contact_structure": "hcp", "contact_face": "(0001)", "method": "One unstrained sheet on a slab of the contact, relaxed in r²SCAN+rVV10 by our DFT code, with 0.1 eV of Gaussian smearing, from a structure that the learned potential PET-MAD had chosen and relaxed. The free sheet's HSE06 band edges, with spin–orbit shifts from r²SCAN in VASP, are placed by the electrostatic potential at the sheet's innermost atoms. The values are the cells' weighted mean.", "check_against_measurements": {"summary": "Against published spectra of 18 monolayers on clean conductors (such as those of Bruix et al.), hole barriers were 0.20 eV off (root mean square, and 0.64 at worst), and the change from one channel to another 0.13 eV off, while three monolayer transistors' electron barriers (Xing et al. and Liu et al.) were 0.16 to 0.63 eV under the calculated ones. The change from one contact to another is much less sure: in those spectra it was 0.23 eV off, no better than predicting no change (0.20), and in devices, mostly of thicker flakes that were calculated as one sheet, it was 0.34 eV off against 0.42, a gain that rests on one laboratory's series, with only 5 of 14 large calculated changes measured at half their size or more. One more measured contact gave no result, as its relaxation didn't settle. A later comparison, with one spectrum each of MoSSe, WSSe, PtTe₂, phosphorene, arsenene and PbI₂ (such as that of Sakano et al.), was worse: their hole barriers were 0.38 eV off (0.73 for phosphorene), and a change of channel 0.41 eV, against 0.73 for predicting none. Beyond those, only the dichalcogenides of Mo and W, PtSe₂, InSe and GaSe were compared. The other properties, the metallic compounds and most of the other contacts weren't.", "properties": {"electron barrier": {"bar": "missed, with an error of 0.23 eV in a change of contact in spectra, against 0.20 for predicting no change, though it met the bar in devices and, over all the spectra, for a change of channel", "least_change_taken_as_resolved": "0.45 eV"}, "hole barrier": {"bar": "missed, with an error of 0.23 eV in a change of contact in spectra, against 0.20 for predicting no change, though it met the bar in devices and, over all the spectra, for a change of channel", "least_change_taken_as_resolved": "0.45 eV"}}, "failed": {"a barrier's change between two contacts, against spectra": "an error in a change of 0.23 eV, against a bar of 0.40 and 0.20 for predicting no change, though it beat that against devices"}}, "limits": "This is an ideal, clean and static contact to an undoped sheet, unlike a metal that is evaporated straight onto one. The free sheet's edges are moved rigidly, which leaves out the contact's screening of the gap and the mixing of their states. Barriers read from transistors can be far lower. Only pure Fe, Co and Ni have spin, and no charge density wave is looked for, though a contact's free top layer can relax into one. The sheet can shift one thin slab's work function by up to about 0.3 eV.", "caution": "Some of these results are doubtful; see the notes after them.", "definitions": "The electron barrier is the sheet's conduction edge less the Fermi level, and the hole barrier the Fermi level less its valence edge. The spacing is between the two facing planes of atoms. The work of separation parts the two without letting either relax.", "free_sheet": {"structure": "GaSe type", "lattice_A": [4.007, 4.007], "ionisation_energy_eV": 6.473, "electron_affinity_eV": 4.061}, "values": {"electron_barrier_eV": 0.934, "hole_barrier_eV": 1.478, "work_function_of_slab_underside_eV": 4.369, "vacuum_level_change_on_adding_sheet_eV": 0.735, "rigid_work_of_separation_J_per_m2": 4.636, "spacing_between_outer_planes_A": 1.984}, "cells": [{"contact_thickness": "4 planes", "contact_strains": [-0.0151, -0.0151], "area_A2": 166.87, "weight": 0.5, "values": {"electron_barrier_eV": 0.883, "hole_barrier_eV": 1.529, "work_function_of_slab_underside_eV": 4.36, "vacuum_level_change_on_adding_sheet_eV": 0.694, "rigid_work_of_separation_J_per_m2": 4.569, "spacing_between_outer_planes_A": 1.976}, "largest_force_eV_per_A": 0.034, "structure_from_learned_potential": {"cell_A": [[0.0, 13.881, 0.0], [-12.021, -6.941, 0.0], [0.0, 0.0, 30.108]], "symbols": ["In", "In", "Se", "Se", "In", "In", "Se", "Se", "In", "In", "Se", "Se", "In", "In", "Se", "Se", "In", "In", "Se", "Se", "In", "In", "Se", "Se", "In", "In", "Se", "Se", "In", "In", "Se", "Se", "In", "In", "Se", "Se", "In", "In", "Se", "Se", "In", "In", "Se", "Se", "In", "In", "Se", "Se", "Zr", "Zr", "Zr", "Zr", "Zr", "Zr", "Zr", "Zr", "Zr", "Zr", "Zr", "Zr", "Zr", "Zr", "Zr", "Zr", "Zr", "Zr", "Zr", "Zr", "Zr", "Zr", "Zr", "Zr", "Zr", "Zr", "Zr", "Zr", "Zr", "Zr", "Zr", "Zr", "Zr", "Zr", "Zr", "Zr", "Zr", "Zr", "Zr", "Zr", "Zr", "Zr", "Zr", "Zr", "Zr", "Zr", "Zr", "Zr", "Zr", "Zr", "Zr", "Zr", "Zr", "Zr", "Zr", "Zr", "Zr", "Zr", "Zr", "Zr", "Zr", "Zr", "Zr", "Zr", "Zr", "Zr", "Zr", "Zr", "Zr", "Zr", "Zr", "Zr", "Zr", "Zr", "Zr", "Zr"], "positions_A": [[-13.233, 4.853, 20.564], [-13.341, 5.196, 17.671], [-13.311, 6.99, 22.152], [-10.809, 7.743, 16.681], [-9.106, 5.057, 20.501], [-8.814, 5.412, 17.445], [-9.079, 6.756, 22.675], [-7.36, 8.342, 16.428], [-11.05, 8.207, 21.72], [-10.488, 8.782, 19.101], [-11.192, 10.5, 23.077], [-9.749, 11.136, 16.38], [-12.953, 11.767, 21.479], [-12.118, 11.123, 18.878], [-13.019, 14.16, 22.601], [-12.606, 14.086, 16.826], [-7.036, 8.252, 21.888], [-7.59, 8.431, 19.136], [-6.963, 10.634, 23.108], [-6.087, 11.384, 16.39], [-9.114, 11.68, 21.882], [-8.961, 11.337, 19.068], [-9.035, 14.218, 22.716], [-8.768, 14.4, 16.57], [-11.0, 15.161, 21.152], [-10.702, 13.803, 18.737], [-11.114, 17.707, 21.744], [-11.246, 17.412, 16.833], [-3.082, 8.196, 21.346], [-4.243, 8.659, 18.8], [-2.88, 10.657, 22.325], [-2.906, 10.029, 16.741], [-5.116, 11.761, 21.495], [-6.057, 10.957, 19.012], [-4.888, 14.286, 22.126], [-4.876, 14.392, 16.84], [-7.155, 15.157, 21.067], [-7.065, 13.776, 18.649], [-7.25, 17.61, 21.92], [-6.414, 17.265, 16.784], [-2.902, 15.287, 20.535], [-2.24, 15.028, 17.621], [-3.119, 17.39, 22.169], [-2.007, 17.819, 16.782], [-5.022, 18.824, 21.092], [-6.038, 19.644, 18.613], [-4.934, 20.862, 22.841], [-4.29, 20.627, 16.7], [-10.896, -4.23, 14.614], [-7.733, -3.593, 14.662], [-9.536, -0.985, 14.501], [-11.241, 1.508, 14.921], [-6.429, -0.534, 14.728], [-8.063, 2.187, 14.689], [-9.995, 4.4, 14.628], [-3.219, -0.523, 14.921], [-5.0, 2.257, 14.758], [-6.882, 4.986, 14.741], [-8.969, 7.274, 14.698], [-0.252, -0.187, 14.779], [-1.921, 2.346, 14.622], [-3.594, 5.065, 14.758], [-5.601, 7.76, 14.589], [-0.561, 5.349, 14.84], [-2.401, 7.972, 14.947], [-4.421, 10.548, 14.574], [-1.149, 10.807, 14.765], [-10.967, -2.192, 12.109], [-7.803, -1.826, 12.109], [-9.702, 0.731, 12.109], [-11.6, 3.288, 12.109], [-6.538, 1.096, 12.109], [-8.436, 3.653, 12.109], [-10.334, 6.21, 12.109], [-3.374, 1.461, 12.109], [-5.272, 4.018, 12.109], [-7.171, 6.575, 12.109], [-9.069, -4.749, 12.109], [-0.211, 1.826, 12.109], [-2.109, 4.384, 12.109], [-4.007, 6.941, 12.109], [-5.905, 9.498, 12.109], [-0.844, 7.306, 12.109], [-2.742, 9.863, 12.109], [-4.64, -1.461, 12.109], [-1.476, 12.785, 12.109], [-10.756, -4.018, 9.452], [-7.592, -3.653, 9.452], [-9.491, -1.096, 9.452], [-11.389, 1.461, 9.452], [-6.327, -0.731, 9.452], [-8.225, 1.826, 9.452], [-10.123, 4.384, 9.452], [-3.164, -0.365, 9.452], [-5.062, 2.192, 9.452], [-6.96, 4.749, 9.452], [-8.858, 7.306, 9.452], [0.0, 0.0, 9.452], [-1.898, 2.557, 9.452], [-3.796, 5.114, 9.452], [-5.694, 7.671, 9.452], [-0.633, 5.479, 9.452], [-2.531, 8.036, 9.452], [-4.429, 10.594, 9.452], [-1.265, 10.959, 9.452], [-10.967, -2.192, 7.0], [-7.803, -1.826, 7.0], [-9.702, 0.731, 7.0], [-11.6, 3.288, 7.0], [-6.538, 1.096, 7.0], [-8.436, 3.653, 7.0], [-10.334, 6.21, 7.0], [-3.374, 1.461, 7.0], [-5.272, 4.018, 7.0], [-7.171, 6.575, 7.0], [-9.069, -4.749, 7.0], [-0.211, 1.826, 7.0], [-2.109, 4.384, 7.0], [-4.007, 6.941, 7.0], [-5.905, 9.498, 7.0], [-0.844, 7.306, 7.0], [-2.742, 9.863, 7.0], [-4.64, -1.461, 7.0], [-1.476, 12.785, 7.0]]}, "structure_after_dft": {"cell_A": [[0.0, 13.881, 0.0], [-12.021, -6.941, 0.0], [0.0, 0.0, 30.108]], "symbols": ["In", "In", "Se", "Se", "In", "In", "Se", "Se", "In", "In", "Se", "Se", "In", "In", "Se", "Se", "In", "In", "Se", "Se", "In", "In", "Se", "Se", "In", "In", "Se", "Se", "In", "In", "Se", "Se", "In", "In", "Se", "Se", "In", "In", "Se", "Se", "In", "In", "Se", "Se", "In", "In", "Se", "Se", "Zr", "Zr", "Zr", "Zr", "Zr", "Zr", "Zr", "Zr", "Zr", "Zr", "Zr", "Zr", "Zr", "Zr", "Zr", "Zr", "Zr", "Zr", "Zr", "Zr", "Zr", "Zr", "Zr", "Zr", "Zr", "Zr", "Zr", "Zr", "Zr", "Zr", "Zr", "Zr", "Zr", "Zr", "Zr", "Zr", "Zr", "Zr", "Zr", "Zr", "Zr", "Zr", "Zr", "Zr", "Zr", "Zr", "Zr", "Zr", "Zr", "Zr", "Zr", "Zr", "Zr", "Zr", "Zr", "Zr", "Zr", "Zr", "Zr", "Zr", "Zr", "Zr", "Zr", "Zr", "Zr", "Zr", "Zr", "Zr", "Zr", "Zr", "Zr", "Zr", "Zr", "Zr", "Zr", "Zr"], "positions_A": [[-13.094, 4.862, 20.514], [-13.124, 5.143, 17.596], [-13.247, 6.978, 22.161], [-10.778, 7.797, 16.694], [-9.073, 5.134, 20.472], [-8.681, 5.403, 17.439], [-8.985, 6.751, 22.763], [-7.337, 8.316, 16.475], [-10.978, 8.181, 21.851], [-10.305, 8.602, 19.208], [-11.117, 10.503, 23.142], [-9.581, 11.034, 16.446], [-12.809, 11.783, 21.447], [-11.953, 10.939, 18.896], [-12.879, 14.168, 22.567], [-12.503, 14.04, 16.681], [-6.94, 8.278, 22.03], [-7.371, 8.479, 19.257], [-6.832, 10.697, 23.197], [-6.022, 11.336, 16.44], [-9.023, 11.68, 21.98], [-8.85, 11.234, 19.191], [-8.951, 14.255, 22.661], [-8.607, 14.271, 16.637], [-10.902, 15.199, 21.052], [-10.724, 13.644, 18.727], [-11.018, 17.702, 21.771], [-11.08, 17.195, 16.812], [-2.97, 8.197, 21.36], [-4.232, 8.574, 18.868], [-2.738, 10.664, 22.309], [-2.864, 9.968, 16.781], [-4.979, 11.767, 21.584], [-5.959, 11.023, 19.082], [-4.777, 14.31, 22.084], [-4.752, 14.406, 16.811], [-7.047, 15.223, 21.073], [-6.87, 13.82, 18.661], [-7.144, 17.677, 21.878], [-6.575, 17.132, 16.665], [-2.768, 15.287, 20.47], [-2.1, 15.032, 17.556], [-2.985, 17.407, 22.098], [-1.885, 17.837, 16.775], [-4.884, 18.869, 21.046], [-6.03, 19.633, 18.612], [-4.807, 20.854, 22.866], [-4.208, 20.579, 16.697], [-10.894, -4.156, 14.635], [-7.68, -3.616, 14.662], [-9.589, -1.026, 14.582], [-11.38, 1.553, 14.694], [-6.423, -0.589, 14.723], [-8.204, 2.08, 14.665], [-10.095, 4.467, 14.646], [-3.203, -0.451, 14.784], [-5.05, 2.236, 14.68], [-6.934, 4.921, 14.646], [-8.954, 7.295, 14.692], [-0.236, -0.128, 14.768], [-1.971, 2.4, 14.612], [-3.676, 5.031, 14.677], [-5.615, 7.695, 14.632], [-0.682, 5.376, 14.667], [-2.439, 7.992, 14.85], [-4.366, 10.56, 14.604], [-1.158, 10.892, 14.772], [-10.967, -2.192, 12.124], [-7.803, -1.826, 12.124], [-9.702, 0.731, 12.124], [-11.6, 3.288, 12.124], [-6.538, 1.096, 12.124], [-8.436, 3.653, 12.124], [-10.334, 6.21, 12.124], [-3.374, 1.461, 12.124], [-5.272, 4.018, 12.124], [-7.171, 6.575, 12.124], [-9.069, -4.749, 12.124], [-0.211, 1.826, 12.124], [-2.109, 4.384, 12.124], [-4.007, 6.941, 12.124], [-5.905, 9.498, 12.124], [-0.844, 7.306, 12.124], [-2.742, 9.863, 12.124], [-4.64, -1.461, 12.124], [-1.476, 12.785, 12.124], [-10.756, -4.018, 9.453], [-7.592, -3.653, 9.453], [-9.491, -1.096, 9.453], [-11.389, 1.461, 9.453], [-6.327, -0.731, 9.453], [-8.225, 1.826, 9.453], [-10.123, 4.384, 9.453], [-3.164, -0.365, 9.453], [-5.062, 2.192, 9.453], [-6.96, 4.749, 9.453], [-8.858, 7.306, 9.453], [0.0, 0.0, 9.453], [-1.898, 2.557, 9.453], [-3.796, 5.114, 9.453], [-5.694, 7.671, 9.453], [-0.633, 5.479, 9.453], [-2.531, 8.036, 9.453], [-4.429, 10.594, 9.453], [-1.265, 10.959, 9.453], [-10.967, -2.192, 7.0], [-7.803, -1.826, 7.0], [-9.702, 0.731, 7.0], [-11.6, 3.288, 7.0], [-6.538, 1.096, 7.0], [-8.436, 3.653, 7.0], [-10.334, 6.21, 7.0], [-3.374, 1.461, 7.0], [-5.272, 4.018, 7.0], [-7.171, 6.575, 7.0], [-9.069, -4.749, 7.0], [-0.211, 1.826, 7.0], [-2.109, 4.384, 7.0], [-4.007, 6.941, 7.0], [-5.905, 9.498, 7.0], [-0.844, 7.306, 7.0], [-2.742, 9.863, 7.0], [-4.64, -1.461, 7.0], [-1.476, 12.785, 7.0]]}}, {"contact_thickness": "5 planes", "contact_strains": [-0.0151, -0.0151], "area_A2": 166.87, "weight": 0.5, "values": {"electron_barrier_eV": 0.985, "hole_barrier_eV": 1.427, "work_function_of_slab_underside_eV": 4.378, "vacuum_level_change_on_adding_sheet_eV": 0.776, "rigid_work_of_separation_J_per_m2": 4.703, "spacing_between_outer_planes_A": 1.991}, "largest_force_eV_per_A": 0.039, "structure_from_learned_potential": {"cell_A": [[0.0, 13.881, 0.0], [-12.021, -6.941, 0.0], [0.0, 0.0, 32.773]], "symbols": ["In", "In", "Se", "Se", "In", "In", "Se", "Se", "In", "In", "Se", "Se", "In", "In", "Se", "Se", "In", "In", "Se", "Se", "In", "In", "Se", "Se", "In", "In", "Se", "Se", "In", "In", "Se", "Se", "In", "In", "Se", "Se", "In", "In", "Se", "Se", "In", "In", "Se", "Se", "In", "In", "Se", "Se", "Zr", "Zr", "Zr", "Zr", "Zr", "Zr", "Zr", "Zr", "Zr", "Zr", "Zr", "Zr", "Zr", "Zr", "Zr", "Zr", "Zr", "Zr", "Zr", "Zr", "Zr", "Zr", "Zr", "Zr", "Zr", "Zr", "Zr", "Zr", "Zr", "Zr", "Zr", "Zr", "Zr", "Zr", "Zr", "Zr", "Zr", "Zr", "Zr", "Zr", "Zr", "Zr", "Zr", "Zr", "Zr", "Zr", "Zr", "Zr", "Zr", "Zr", "Zr", "Zr", "Zr", "Zr", "Zr", "Zr", "Zr", "Zr", "Zr", "Zr", "Zr", "Zr", "Zr", "Zr", "Zr", "Zr", "Zr", "Zr", "Zr", "Zr", "Zr", "Zr", "Zr", "Zr", "Zr", "Zr", "Zr", "Zr", "Zr", "Zr", "Zr", "Zr", "Zr", "Zr", "Zr", "Zr", "Zr", "Zr", "Zr", "Zr", "Zr", "Zr", "Zr", "Zr", "Zr"], "positions_A": [[-18.876, 1.063, 24.155], [-19.657, 1.204, 21.426], [-18.802, 3.378, 25.49], [-18.215, 2.6, 19.466], [-14.97, 0.961, 23.963], [-14.126, 0.873, 21.281], [-14.79, 3.519, 24.609], [-14.64, 3.014, 19.536], [-17.065, 4.46, 23.746], [-18.417, 4.736, 21.308], [-16.876, 6.935, 24.698], [-16.852, 6.113, 19.465], [-19.125, 7.963, 23.905], [-20.685, 7.825, 21.585], [-19.091, 10.392, 24.902], [-17.399, 10.356, 19.5], [-12.984, 4.707, 23.004], [-13.246, 5.418, 20.192], [-13.172, 6.79, 24.637], [-10.756, 7.817, 19.188], [-14.964, 8.182, 23.238], [-14.722, 8.093, 20.156], [-15.048, 10.065, 25.163], [-13.075, 10.747, 19.034], [-16.915, 11.508, 23.913], [-15.524, 11.224, 21.427], [-16.888, 13.753, 25.382], [-15.835, 13.573, 19.513], [-8.755, 4.693, 23.203], [-8.389, 3.57, 20.332], [-8.868, 6.613, 25.181], [-7.624, 6.29, 19.312], [-10.879, 7.99, 24.218], [-10.391, 8.882, 21.638], [-10.984, 10.179, 25.774], [-9.388, 11.028, 19.079], [-12.924, 11.446, 24.446], [-12.454, 10.919, 21.705], [-13.023, 13.884, 25.515], [-11.752, 13.938, 18.988], [-8.995, 11.428, 24.543], [-9.27, 11.693, 21.725], [-8.952, 13.906, 25.581], [-8.0, 14.155, 19.037], [-10.969, 14.906, 24.147], [-11.438, 13.676, 21.654], [-10.973, 17.522, 24.37], [-11.199, 17.511, 19.419], [-10.943, -4.011, 17.338], [-7.637, -3.67, 17.286], [-9.63, -0.955, 17.298], [-11.245, 1.819, 17.214], [-6.37, -0.865, 17.249], [-8.169, 2.035, 17.158], [-9.736, 4.638, 17.462], [-3.019, -0.656, 17.502], [-4.955, 1.782, 17.48], [-6.682, 4.674, 17.403], [-8.831, 7.44, 17.262], [-0.052, -0.107, 17.192], [-2.039, 2.246, 17.205], [-3.72, 4.83, 17.545], [-5.601, 7.55, 17.617], [-0.736, 5.523, 17.1], [-2.437, 8.025, 17.545], [-4.407, 10.433, 17.554], [-1.123, 10.915, 17.405], [-10.967, -2.192, 14.731], [-7.803, -1.826, 14.731], [-9.702, 0.731, 14.731], [-11.6, 3.288, 14.731], [-6.538, 1.096, 14.731], [-8.436, 3.653, 14.731], [-10.334, 6.21, 14.731], [-3.374, 1.461, 14.731], [-5.272, 4.018, 14.731], [-7.171, 6.575, 14.731], [-9.069, -4.749, 14.731], [-0.211, 1.826, 14.731], [-2.109, 4.384, 14.731], [-4.007, 6.941, 14.731], [-5.905, 9.498, 14.731], [-0.844, 7.306, 14.731], [-2.742, 9.863, 14.731], [-4.64, -1.461, 14.731], [-1.476, 12.785, 14.731], [-10.756, -4.018, 12.099], [-7.592, -3.653, 12.099], [-9.491, -1.096, 12.099], [-11.389, 1.461, 12.099], [-6.327, -0.731, 12.099], [-8.225, 1.826, 12.099], [-10.123, 4.384, 12.099], [-3.164, -0.365, 12.099], [-5.062, 2.192, 12.099], [-6.96, 4.749, 12.099], [-8.858, 7.306, 12.099], [0.0, 0.0, 12.099], [-1.898, 2.557, 12.099], [-3.796, 5.114, 12.099], [-5.694, 7.671, 12.099], [-0.633, 5.479, 12.099], [-2.531, 8.036, 12.099], [-4.429, 10.594, 12.099], [-1.265, 10.959, 12.099], [-10.967, -2.192, 9.455], [-7.803, -1.826, 9.455], [-9.702, 0.731, 9.455], [-11.6, 3.288, 9.455], [-6.538, 1.096, 9.455], [-8.436, 3.653, 9.455], [-10.334, 6.21, 9.455], [-3.374, 1.461, 9.455], [-5.272, 4.018, 9.455], [-7.171, 6.575, 9.455], [-9.069, -4.749, 9.455], [-0.211, 1.826, 9.455], [-2.109, 4.384, 9.455], [-4.007, 6.941, 9.455], [-5.905, 9.498, 9.455], [-0.844, 7.306, 9.455], [-2.742, 9.863, 9.455], [-4.64, -1.461, 9.455], [-1.476, 12.785, 9.455], [-10.756, -4.018, 7.0], [-7.592, -3.653, 7.0], [-9.491, -1.096, 7.0], [-11.389, 1.461, 7.0], [-6.327, -0.731, 7.0], [-8.225, 1.826, 7.0], [-10.123, 4.384, 7.0], [-3.164, -0.365, 7.0], [-5.062, 2.192, 7.0], [-6.96, 4.749, 7.0], [-8.858, 7.306, 7.0], [0.0, 0.0, 7.0], [-1.898, 2.557, 7.0], [-3.796, 5.114, 7.0], [-5.694, 7.671, 7.0], [-0.633, 5.479, 7.0], [-2.531, 8.036, 7.0], [-4.429, 10.594, 7.0], [-1.265, 10.959, 7.0]]}, "structure_after_dft": {"cell_A": [[0.0, 13.881, 0.0], [-12.021, -6.941, 0.0], [0.0, 0.0, 32.773]], "symbols": ["In", "In", "Se", "Se", "In", "In", "Se", "Se", "In", "In", "Se", "Se", "In", "In", "Se", "Se", "In", "In", "Se", "Se", "In", "In", "Se", "Se", "In", "In", "Se", "Se", "In", "In", "Se", "Se", "In", "In", "Se", "Se", "In", "In", "Se", "Se", "In", "In", "Se", "Se", "In", "In", "Se", "Se", "Zr", "Zr", "Zr", "Zr", "Zr", "Zr", "Zr", "Zr", "Zr", "Zr", "Zr", "Zr", "Zr", "Zr", "Zr", "Zr", "Zr", "Zr", "Zr", "Zr", "Zr", "Zr", "Zr", "Zr", "Zr", "Zr", "Zr", "Zr", "Zr", "Zr", "Zr", "Zr", "Zr", "Zr", "Zr", "Zr", "Zr", "Zr", "Zr", "Zr", "Zr", "Zr", "Zr", "Zr", "Zr", "Zr", "Zr", "Zr", "Zr", "Zr", "Zr", "Zr", "Zr", "Zr", "Zr", "Zr", "Zr", "Zr", "Zr", "Zr", "Zr", "Zr", "Zr", "Zr", "Zr", "Zr", "Zr", "Zr", "Zr", "Zr", "Zr", "Zr", "Zr", "Zr", "Zr", "Zr", "Zr", "Zr", "Zr", "Zr", "Zr", "Zr", "Zr", "Zr", "Zr", "Zr", "Zr", "Zr", "Zr", "Zr", "Zr", "Zr", "Zr", "Zr", "Zr"], "positions_A": [[-18.86, 1.183, 24.222], [-19.633, 1.34, 21.514], [-18.806, 3.506, 25.5], [-18.122, 2.642, 19.431], [-15.012, 1.02, 23.981], [-14.043, 0.931, 21.33], [-14.78, 3.576, 24.61], [-14.612, 2.98, 19.487], [-17.048, 4.538, 23.74], [-18.414, 4.735, 21.312], [-16.828, 7.021, 24.648], [-16.721, 5.917, 19.444], [-19.103, 7.978, 23.855], [-20.676, 8.121, 21.571], [-19.147, 10.492, 24.696], [-17.176, 10.465, 19.479], [-13.052, 4.781, 22.919], [-13.281, 5.463, 20.094], [-13.205, 6.892, 24.544], [-10.68, 7.72, 19.277], [-14.972, 8.292, 23.119], [-14.971, 8.303, 20.067], [-15.128, 10.192, 25.03], [-12.876, 10.641, 19.149], [-17.007, 11.684, 23.787], [-15.377, 11.641, 21.464], [-16.894, 13.809, 25.424], [-15.638, 13.634, 19.371], [-8.789, 4.842, 22.96], [-8.455, 3.728, 20.102], [-8.875, 6.67, 25.086], [-7.308, 6.495, 19.394], [-10.901, 8.087, 24.221], [-10.362, 9.028, 21.664], [-10.976, 10.168, 25.936], [-9.305, 10.989, 19.091], [-12.874, 11.469, 24.609], [-12.39, 11.14, 21.859], [-13.029, 13.975, 25.528], [-11.485, 13.828, 19.027], [-9.072, 11.515, 24.628], [-9.221, 11.815, 21.806], [-8.939, 14.025, 25.62], [-7.876, 14.147, 19.1], [-10.957, 15.055, 24.261], [-11.33, 13.863, 21.706], [-10.97, 17.661, 24.239], [-11.263, 17.403, 19.351], [-10.882, -4.042, 17.324], [-7.586, -3.681, 17.296], [-9.557, -1.006, 17.28], [-11.352, 1.703, 17.182], [-6.308, -0.791, 17.251], [-8.234, 1.985, 17.188], [-9.996, 4.476, 17.251], [-3.089, -0.442, 17.354], [-5.064, 2.048, 17.303], [-6.878, 4.693, 17.424], [-8.821, 7.309, 17.336], [-0.111, -0.059, 17.285], [-2.032, 2.394, 17.229], [-3.862, 4.971, 17.339], [-5.624, 7.606, 17.456], [-0.731, 5.498, 17.197], [-2.528, 8.13, 17.345], [-4.399, 10.596, 17.488], [-1.224, 10.974, 17.337], [-10.967, -2.192, 14.74], [-7.803, -1.826, 14.74], [-9.702, 0.731, 14.74], [-11.6, 3.288, 14.74], [-6.538, 1.096, 14.74], [-8.436, 3.653, 14.74], [-10.334, 6.21, 14.74], [-3.374, 1.461, 14.74], [-5.272, 4.018, 14.74], [-7.171, 6.575, 14.74], [-9.069, -4.749, 14.74], [-0.211, 1.826, 14.74], [-2.109, 4.384, 14.74], [-4.007, 6.941, 14.74], [-5.905, 9.498, 14.74], [-0.844, 7.306, 14.74], [-2.742, 9.863, 14.74], [-4.64, -1.461, 14.74], [-1.476, 12.785, 14.74], [-10.756, -4.018, 12.126], [-7.592, -3.653, 12.126], [-9.491, -1.096, 12.126], [-11.389, 1.461, 12.126], [-6.327, -0.731, 12.126], [-8.225, 1.826, 12.126], [-10.123, 4.384, 12.126], [-3.164, -0.365, 12.126], [-5.062, 2.192, 12.126], [-6.96, 4.749, 12.126], [-8.858, 7.306, 12.126], [0.0, 0.0, 12.126], [-1.898, 2.557, 12.126], [-3.796, 5.114, 12.126], [-5.694, 7.671, 12.126], [-0.633, 5.479, 12.126], [-2.531, 8.036, 12.126], [-4.429, 10.594, 12.126], [-1.265, 10.959, 12.126], [-10.967, -2.192, 9.47], [-7.803, -1.826, 9.47], [-9.702, 0.731, 9.47], [-11.6, 3.288, 9.47], [-6.538, 1.096, 9.47], [-8.436, 3.653, 9.47], [-10.334, 6.21, 9.47], [-3.374, 1.461, 9.47], [-5.272, 4.018, 9.47], [-7.171, 6.575, 9.47], [-9.069, -4.749, 9.47], [-0.211, 1.826, 9.47], [-2.109, 4.384, 9.47], [-4.007, 6.941, 9.47], [-5.905, 9.498, 9.47], [-0.844, 7.306, 9.47], [-2.742, 9.863, 9.47], [-4.64, -1.461, 9.47], [-1.476, 12.785, 9.47], [-10.756, -4.018, 7.024], [-7.592, -3.653, 7.024], [-9.491, -1.096, 7.024], [-11.389, 1.461, 7.024], [-6.327, -0.731, 7.024], [-8.225, 1.826, 7.024], [-10.123, 4.384, 7.024], [-3.164, -0.365, 7.024], [-5.062, 2.192, 7.024], [-6.96, 4.749, 7.024], [-8.858, 7.306, 7.024], [0.0, 0.0, 7.024], [-1.898, 2.557, 7.024], [-3.796, 5.114, 7.024], [-5.694, 7.671, 7.024], [-0.633, 5.479, 7.024], [-2.531, 8.036, 7.024], [-4.429, 10.594, 7.024], [-1.265, 10.959, 7.024]]}}], "notes_on_the_results": {"notes": ["a bond in the sheet has changed by over 10%, so the barriers only say where the free sheet's edges would lie"]}, "run_times": ["starting structure from the learned potential PET-MAD, 2 runs (124 to 143 atoms): 155 to 159 s each on 16 vCPUs (AMD EPYC).", "r²SCAN+rVV10 relaxation in our DFT code, 2 runs (124 to 143 atoms): 975 to 1,549 s each on 60 vCPUs (AMD EPYC).", "r²SCAN+rVV10 single point in our DFT code, 2 runs (124 to 143 atoms): 226 to 294 s each on 60 vCPUs (AMD EPYC).", "r²SCAN+rVV10 single points on the whole and its two parts in our DFT code, 2 runs (124 to 143 atoms): 317 to 536 s each on 60 vCPUs (AMD EPYC, Intel Xeon)."]}